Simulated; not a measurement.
{"formula": "SrScRuO6", "space_group": "P312", "property": "band gap", "method": {"name": "HSE06, without phonons or spin–orbit coupling", "program": "The DFT code, with its own PAW data", "known_error": "In our one test on a magnet of a 4d or 5d metal HSE06's gap was about 2 eV wider than the measured one, and in 44 magnetic insulators of 3d metals it missed by 0.7 eV on average."}, "notes": ["An atomic sphere holds only a third to three quarters of a 4d or 5d ion's spin.", "The remaining notes are on the crystal's structure and ground state.", "Without a U, r²SCAN can turn an insulating oxide or halide with moments into a metal.", "r²SCAN can give a metal moments that are too large, or that the real one lacks, and can choose the wrong order."], "caution": "Some of these results are doubtful; see the notes after them.", "values": {"band_gap_eV": 1.07, "gap_type": null, "least_direct_gap_eV": null, "sizes_of_the_largest_moments_within_atomic_spheres_μB": {"Ru": 0.67, "O": 0.11}}, "structure": {"cell": {"a": 5.277, "c": 5.287}, "sites": [["Sr", "1a", 0, 0, 0], ["Sc", "1d", "1/3", "2/3", 0.5], ["Ru", "1f", "2/3", "1/3", 0.5], ["O", "6l", 0.3872, 0.0284, 0.7025]], "relaxed_in": "r²SCAN", "starting_structure": "a calculated one from the Alexandria database"}, "ground_state": {"method": "r²SCAN", "program": "dft", "energy_above_hull_meV_per_atom": 155, "band_gap_eV": 0.0, "magnetic_order": "ferromagnetic", "kind_of_order_is_decided_in_this_method": false}, "notes_on_the_results": {"notes": ["By itself the majority spin has a gap of 1.07 eV, and the minority spin one of 1.85.", "The band edges were sought over the whole zone, but the least direct gap wasn't.", "HSE06's state is the lowest that the DFT code found in a search among other orbitals, spin states and valences, in the ground state's cell and magnetic order.", "It lies 20 meV per atom below the state that HSE06 reaches without a search, which has no gap.", "Its electrons have less symmetry than the structure, which wasn't relaxed in that state.", "A distortion would probably widen the gap.", "The search can miss a lower state, and doesn't try orders of the charges or orbitals that need a larger cell.", "The gap is from a k-mesh of 125 points, and changes by under 1% on one of 343.", "HSE06 can hold up moments and open a false gap in a compound of a 4d or 5d metal that is really a metal, as many ruthenates and molybdates are.", "The structure was relaxed as a metal's, since r²SCAN leaves it no gap.", "The remaining notes are on the crystal's structure and ground state.", "The magnetic order is undecided, since the lowest states are too close to rank with confidence.", "The Ru ions lie on a symmetry axis and, by a rough count from the net moment, may have their d level partly filled. Uniform strains that split it led to no clearly lower state, but no run started from a Jahn–Teller distortion that alternates from ion to ion. So r²SCAN could have missed a gap that needs such a distortion, or an order of the orbitals or charges.", "The ground state leaves out spin–orbit coupling, which is strong on Ru, and can change or remove the moments, and with them the order and any gap."]}, "run_times": {"this_property": ["HSE06 single point (9 atoms, 5×5×5 k-mesh, spin-polarised): 65 s on 16 vCPUs (Intel Xeon).", "HSE06 search for a lower state of the electrons (9 atoms, 5×5×5 k-mesh, spin-polarised): 8.3 min on 16 vCPUs (Intel Xeon).", "HSE06 single point with a search for the band edges (9 atoms, 5×5×5 k-mesh, spin-polarised): 67 s on 16 vCPUs (Intel Xeon).", "HSE06 single point with a search for the band edges, on a denser k-mesh (9 atoms, 7×7×7 k-mesh, spin-polarised): 2.3 min on 16 vCPUs (Intel Xeon).", "Together these used 3.4 vCPU-hours."]}}